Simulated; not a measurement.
{"defect": "a vacancy of O", "passivant": "F", "place": "6.4 Å into the amorphous InGaZn₄O₇ from interface 1, amorphous InGaZn₄O₇ under amorphous Al₂O₃", "stack": "amorphous Al₂O₃ on amorphous InGaZn₄O₇", "series": ["the passivants of one O vacancy (at O90, a vacancy of O) in a stack of amorphous Al₂O₃ on amorphous InGaZn₄O₇, by the passivant", "F at the O vacancy of amorphous InGaZn₄O₇ in a stack of amorphous Al₂O₃ on amorphous InGaZn₄O₇, by its depth at interface 1, amorphous InGaZn₄O₇ under amorphous Al₂O₃"], "model": "The clean cell has 273 atoms and is 11.0 × 11.0 Å in the plane. It repeats 14 Å of amorphous InGaZn₄O₇ and 11 Å of amorphous Al₂O₃, with no vacuum. The periodic stack has 14 Å of amorphous InGaZn₄O₇ and 11 Å of amorphous Al₂O₃, with two abrupt interfaces and no hydrogen. Both glasses were melted and quenched together, with walls to keep their cations from mixing, on the learned potential NEP89, and then annealed on the learned potential PET-MAD, while a restraint kept the layers from polarising along the normal. This one was chosen from 10 that r²SCAN relaxed, by their energies, gaps, built-in fields and odd coordinations. r²SCAN aged it by keeping whichever of 490 local disturbances lowered it, and relaxed its atoms and its period at a fixed area. The disorder of so small a cell leaves a built-in field of about 0.6 V/nm in the amorphous Al₂O₃, in r²SCAN. It is one model of many possible local structures.", "method": "Plane-wave PAW DFT in our DFT code, with waves that fade out about a cutoff of 510 eV and end at 561, the one k-point (¼, ¼, ¼) and 0.01 eV of Gaussian smearing. The meta-GGA r²SCAN and the screened hybrid HSE06 each relaxed all the atoms, at a fixed lattice. The learned potential PET-MAD, which knows no charge, relaxed 60 starts of the bare defect and 86 with the passivant, and proposed their forms. Rough neutral single points, and then the relaxed states' orbitals, suggested which charges could be stable with the Fermi level between about 0.0 and 2.7 eV on HSE06's scale below. No charge past ±4 was tried, nor past ±2 in a cell that differs from the clean one only by an O atom or an added H. r²SCAN relaxed the likeliest forms, and any that were built by rule, with the charge +2, +1, 0, −1 or −2 when bare and +1 or 0 with the passivant. In each charge that the bare defect or the passivated one held, it also relaxed any new form among the lowest two that another learned potential found from those forms and 32 or more distortions. For the bare and the passivated defect that search had two rounds, whose starts and forms are counted together, repeats included. The second had more and other distortions, and handed up to twice as many forms to r²SCAN. HSE06 relaxed the lowest of them, and further starts. Each charge's lowest state was then solved again with a free spin and a search for lower electronic states. A charge counts only if it stays at the defect, and its periodic images are removed by this study's own solution of Komsa and Pasquarello's model for layered dielectrics. The single points are only of the charges that HSE06 holds. So small a cell can't show a shallow level. A layer's band edges are calculated apart, in the same functional on a k-mesh, and lined up by the potential at its inner atoms. They are the bulk material's, and lack a thin layer's confinement, though a monolayer's are those of the lone sheet. A crystal's have r²SCAN's shift from spin–orbit coupling, which nothing else has, and a glass's lie in the tails of its bands. No energy has vibrations or temperature.", "known_errors": "Against 10 measured activation energies of H₂'s reaction with dangling bonds and of the H's loss, with zero-point terms, HSE06 was 0.35 eV off on average (16% of their size). That missed our marks, but beat predicting no change between like cases. The others' mean misses were: HISS 0.36 eV (17%), r²SCAN 0.39 eV (18%). At the Si and Ge of a channel, its barriers counted from H₂ in the gas were on average 0.33 eV too low (21%), and its energies to free an H atom 0.48 eV too high (18%). Some of the measured barriers count from H₂ dissolved in the oxide, which could move that first error by 0.1 eV (6%) either way. Those are all in Si, SiGe, SiC or SiO₂, and no other material's, passivant's or step's energy was checked. r²SCAN's anharmonic X–H stretches were on average 2.6% from 12 measured ones, some of them on free surfaces. That failed our check, as it did no better between like cases than predicting no change. Against 10 measured levels of dangling bonds at Si and SiC under SiO₂, HSE06 was 0.58 eV off on average (28% of the gap). That failed our check, as it did no better between like cases than predicting no change. On Si its +1/0 levels were on average 0.31 eV too low (28%), and its 0/−1 levels 0.13 eV too high (12%). On SiC those of a C adatom over a second-layer C, which may not be the measured centre, were 2.01 eV too high (62%). Against 46 measured levels of main-group defects in bulk crystals, placed in the middle of such stacks' channels, HSE06 gave a value for 43, and was 0.13 eV off on average (7% of the gap). That missed our marks, but beat predicting no change between like cases. Against 24 measured levels of transition metals placed likewise, HSE06 was 0.18 eV off on average (13% of the gap). That passed our check. Against 9 measured levels in insulators, which are less surely assigned, HSE06 gave a value for 7, and was 0.54 eV off on average (8% of the insulator's calculated gap), mostly too low. That missed our marks, but beat predicting no change between like cases. Against 36 measured valence offsets at insulators, HSE06 was 0.73 eV off on average (36% of their size), mostly too low. That missed our marks, but beat predicting no change between like cases. HSE06's isotropic hyperfine couplings were a median of 22% from 9 measured ones. That missed our marks, but beat predicting no change between like cases. A 4×4 k-mesh moved r²SCAN's formation energies of seven defects by up to 0.03 eV (about 1%) in a stack on Si that is 12 Å wide, and a Si vacancy's by 0.18 eV (about 5%) in one of 11 Å. The search for forms had one round unless the method says two, and it can miss a lower one, above all in a glass. After one round, a harder search put some charge over 0.1 eV lower in r²SCAN in 18 of 70 random defects, by 0.55 eV on average (19% of those formation energies) and up to 1.3. After two, a third round did so in 8 of 50 others, by 0.47 eV on average (23% of those formation energies) and up to 1.0. A state with fewer than two unpaired electrons had our DFT code's light search for lower electronic states, and its standard one lowered none of 180 such states. In 139 defects, VASP's r²SCAN levels on the same structures differed by 0.02 eV on average (0.8% of the first layer's HSE06 gap). In 73 cases drawn at random, a wider search from another seed found a passivated form over 0.1 eV lower in r²SCAN for 21, by up to 3.44 eV (74% of its binding energy). In 69 cases, VASP's r²SCAN binding energy on the same structures differed by 0.03 eV on average (0.5%).", "notes": ["The lone interstitial: In HSE06's charge −1 it brings the new bonds In18–F274 and Zn41–F274. Charge +1 is lower in part of the gap, with holes in a new bond between two of the stack's anions beside the F. At the valence edge only the ion is used, since such a glass can trap holes in that way by itself.", "In HSE06 the valence band of amorphous Al₂O₃ reaches into the gap of amorphous InGaZn₄O₇, to 0.33 eV, so a level or a Fermi level under that lies in that band.", "Bare: In charge +2 and +1 the atoms ended in different forms in HSE06 and r²SCAN, so part of their difference is one of structure.", "Bare: No vacancy was annealed. An ionic glass can close up around an ionised one, so charge +2 may reach lower forms, which would raise its levels. In two bulk cells of amorphous IGZO, anneals gained 0.5 to 0.9 eV, though much of that may have been the glass's own ageing.", "Bare: A level within about 1 eV of an edge of amorphous InGaZn₄O₇ may be that of a carrier which the glass traps by itself, beside the defect.", "With the passivant: Other charges were tried only in r²SCAN, which gave none that HSE06 took up. This cell can't show a shallow level."], "conventions": "Edges, levels and orbitals count from each functional's own valence edge of amorphous InGaZn₄O₇, where that layer comes nearest to the bare defect, though a lone interstitial inside that layer counts from the edge at its own place. A built-in field makes that edge vary with depth, which moves any energy that changes the charge. A binding energy is what it takes to remove the passivant, and a reaction energy is negative where passivation gives energy off. An energy at an edge or at mid-gap has the Fermi level there in amorphous InGaZn₄O₇, and each defect in its lowest held charge. Atoms keep their numbers in the clean stack, added ones follow those, and z runs across the layers. Each near atom is at its periodic image nearest the defect, so a bond may cross the cell's edge. An IAO charge is an atom's charge in our DFT code's intrinsic atomic orbitals.", "band_edges_eV": {"HSE06": {"amorphous InGaZn₄O₇": {"valence": 0.0, "conduction": 2.47}, "amorphous Al₂O₃": {"valence": 0.33, "conduction": 5.76}}, "HISS": {"amorphous InGaZn₄O₇": {"valence": 0.0, "conduction": 3.4}, "amorphous Al₂O₃": {"valence": 0.25, "conduction": 6.75}}, "TASK": {"amorphous InGaZn₄O₇": {"valence": 0.0, "conduction": 2.25}, "amorphous Al₂O₃": {"valence": 0.19, "conduction": 6.3}}, "r²SCAN": {"amorphous InGaZn₄O₇": {"valence": 0.0}, "amorphous Al₂O₃": {"valence": 0.26, "conduction": 4.64}}}, "binding_energy_eV": {"against a free F atom": {"with both in charge +1": {"HSE06": 5.51, "HISS": 5.72, "r²SCAN": 5.77}, "at the valence edge": {"HSE06": 3.09, "HISS": 2.78, "r²SCAN": 4.26}, "at mid-gap": {"HSE06": 4.33, "HISS": 4.48, "r²SCAN": 4.92}, "at the conduction edge": {"HSE06": 4.83, "HISS": 4.61, "r²SCAN": 5.42}}, "against interstitial F, as found at one place 7.0 Å into the amorphous InGaZn₄O₇": {"at the conduction edge, with that as the fluoride ion": {"HSE06": 0.66, "r²SCAN": 1.19}}}, "reaction_energy_at_mid-gap_eV": {"exchanging atoms with F₂ molecules": {"HSE06": -3.55, "HISS": -3.83, "r²SCAN": -4.06}}, "effect on the gap of amorphous InGaZn₄O₇": {"bare, it has a deep level in the gap; with the passivant, it has the charge +1 across the gap, as a fixed charge or an ionised donor": ["HSE06", "HISS", "r²SCAN"]}, "lowest_held_charges_as_the_Fermi_level_rises_through_that_gap": {"bare": {"HSE06": ["+2", "0"], "HISS": ["+2", "0"], "TASK": ["+2", "0"], "r²SCAN": ["+2", "0"]}, "passivated": {"HSE06": ["+1"], "HISS": ["+1"], "r²SCAN": ["+1"]}}, "charge_transition_levels_eV": {"bare": {"+2/+1, which are never the lowest together in HSE06": {"HSE06": 2.41, "HISS": 2.94, "TASK": 1.45, "r²SCAN": 1.51}, "+2/0": {"HSE06": 2.1, "HISS": 2.61, "TASK": 1.27}, "+1/0, which are never the lowest together in HSE06": {"HSE06": 1.79, "HISS": 2.29, "TASK": 1.1, "r²SCAN": 0.97}}, "passivated": "No deep level was found."}, "agreement_of_the_functionals": {"spread_of_the_binding_energy_at_mid-gap": "0.59 eV, or 14% of HSE06's binding energy", "all_give_the_reaction_with_the_elements_one_sign": true, "all_give_one_effect_on_the_gap": true}, "bare_at_mid-gap_in_HSE06": [{"charge": "+2", "net_spin_moment_mu_B": 0, "atoms": [{"atom": "Ga11", "bonds_angstrom": {"O85": 1.88, "O200": 1.919, "O139": 1.929, "O131": 2.008, "O108": 2.071}, "iao_charge": 1.0, "iao_charge_in_the_clean_stack": 1.01}, {"atom": "In14", "bonds_angstrom": {"O219": 2.022, "O128": 2.026, "O138": 2.042, "O81": 2.225}, "bond_angles_degrees": [78.9, 85.6, 103.1, 104.0, 107.9, 148.1], "iao_charge": 1.09, "iao_charge_in_the_clean_stack": 1.1}, {"atom": "Zn64", "bonds_angstrom": {"O88": 1.91, "O112": 1.982, "O103": 2.007, "O219": 2.124}, "bond_angles_degrees": [82.4, 89.2, 95.7, 96.4, 158.0, 168.8], "iao_charge": 1.47, "iao_charge_in_the_clean_stack": 1.49}, {"atom": "Zn55", "bonds_angstrom": {"O249": 1.903, "O88": 1.924, "O105": 2.024, "O208": 2.032}, "bond_angles_degrees": [85.5, 94.7, 106.3, 116.3, 122.0, 129.3], "iao_charge": 1.48, "iao_charge_in_the_clean_stack": 1.49}, {"atom": "In20", "bonds_angstrom": {"O135": 2.118, "O109": 2.154, "O226": 2.176, "O120": 2.27, "O240": 2.275, "O113": 2.497}, "iao_charge": 1.26, "iao_charge_in_the_clean_stack": 1.25}, {"atom": "O139", "bonds_angstrom": {"Ga11": 1.929, "In17": 2.119, "In21": 2.181, "Zn47": 2.287}, "bond_angles_degrees": [87.0, 90.9, 94.8, 98.2, 114.0, 155.1], "iao_charge": -0.9, "iao_charge_in_the_clean_stack": -0.94}], "distances_across_the_defect_angstrom": {"Zn64–Zn55": 3.23, "In14–Zn64": 3.58, "In14–Zn55": 3.92, "Ga11–Zn64": 4.26, "Ga11–Zn55": 4.78, "Ga11–In14": 5.02}, "new_bonds_angstrom": {"Ga11–O139": 1.93, "In14–O81": 2.23, "In20–O113": 2.5}, "broken_bonds_angstrom": {"In20–O139": 3.17}, "largest_move_of_a_host_atom_angstrom": {"within 5 Å": 0.77, "beyond": 0.3}, "included_correction_for_periodic_images_eV": 0.15}], "passivated_in_HSE06": [{"charge": "+1", "net_spin_moment_mu_B": 0, "atoms": [{"atom": "F274", "bonds_angstrom": {"In14": 2.189, "In12": 2.228}, "bond_angles_degrees": [123.2], "iao_charge": -0.59}, {"atom": "In20", "bonds_angstrom": {"O135": 2.122, "O109": 2.16, "O226": 2.178, "O120": 2.256, "O240": 2.273, "O113": 2.492}, "iao_charge": 1.26, "iao_charge_in_the_clean_stack": 1.25}, {"atom": "O139", "bonds_angstrom": {"Ga11": 1.951, "In17": 2.13, "In21": 2.186, "Zn47": 2.21}, "bond_angles_degrees": [86.3, 91.3, 95.3, 101.8, 112.8, 154.2], "iao_charge": -0.91, "iao_charge_in_the_clean_stack": -0.94}, {"atom": "Zn60", "bonds_angstrom": {"O93": 1.96, "O110": 1.962, "O79": 1.988, "O253": 2.158}, "bond_angles_degrees": [82.6, 83.4, 108.7, 112.2, 124.0, 126.9], "iao_charge": 1.47, "iao_charge_in_the_clean_stack": 1.47}, {"atom": "O80", "bonds_angstrom": {"Ga7": 1.854, "Zn37": 1.938, "Zn66": 1.953}, "bond_angles_degrees": [113.1, 114.8, 131.0], "iao_charge": -1.15, "iao_charge_in_the_clean_stack": -1.16}], "new_bonds_angstrom": {"Ga11–O139": 1.95, "In12–F274": 2.23, "In14–O81": 2.41, "In14–F274": 2.19, "In20–O113": 2.49}, "broken_bonds_angstrom": {"In20–O139": 3.19, "Zn60–O80": 2.62}, "largest_move_of_a_host_atom_angstrom": {"within 5 Å": 0.77, "beyond": 0.3}, "included_correction_for_periodic_images_eV": 0.0, "near_atoms_angstrom": {"F274": [0.0, 0.0, 0.0], "In14": [-0.81, 1.38, 1.49], "In12": [1.64, 0.54], "Zn55": [1.33, -1.62, 1.08], "O200": [-0.13, 1.22, -2.37], "Zn64": [-1.79, -1.78, 0.96], "O249": [1.49, -0.24, 2.4], "O105": [2.53, -1.19, -0.52], "O219": [-1.5, -0.29, 2.45], "Ga11": [-0.94, -0.41, -2.9], "O88": [-0.2, -2.8, 1.29], "O108": [0.96, -1.12, -2.84], "O138": [-2.3, 2.26, 0.39], "O128": [0.57, 2.88, 1.7], "O103": [-3.37, -0.61, 0.5], "O253": [2.72, 2.13, -0.63], "Zn54": [-3.57, 0.76, -0.84], "O79": [2.85, 1.02, -3.15], "Zn47": [1.45, 0.45, -4.46], "O139": [-0.51, -0.52, -4.8], "Zn60": [2.9, 2.94, -2.62], "O110": [1.25, 3.8, -3.23], "In21": [-0.04, -2.62, -4.44], "O93": [4.41, 3.9, -1.82], "In17": [-1.34, 1.1, -5.92], "Zn66": [1.71, 3.58, -5.22], "O120": [-1.28, -3.28, -6.03], "Zn37": [4.28, 1.55, -5.44], "O80": [3.65, 3.35, -5.1], "O226": [-3.06, -0.21, -6.63], "O240": [-0.54, 0.28, -7.76], "In20": [-1.7, -1.66, -7.53], "Ga7": [5.02, 4.6, -5.01], "O109": [-0.01, -2.62, -8.47], "O113": [-3.47, -3.38, -7.89], "O135": [-2.56, -1.51, -9.47]}}], "higher_forms_with_the_passivant": {"charge +1": {"r²SCAN": [{"eV_higher": 0.06, "net_spin_moment_mu_B": 0, "new_bonds_angstrom": {"Ga11–O139": 1.98, "In14–O253": 2.13, "In14–F274": 2.36, "Zn40–O136": 2.05, "Zn64–F274": 2.17}, "broken_bonds_angstrom": {"In20–O139": 3.09, "Zn40–O253": 4.02, "Zn54–O106": 2.97}}, {"eV_higher": 0.36, "net_spin_moment_mu_B": 0, "new_bonds_angstrom": {"Ga11–F274": 1.93, "In14–O81": 2.32, "Zn64–F274": 2.2}}]}}, "charges_tried_and_not_held_with_the_passivant": {"r²SCAN": {"0": "an electron lay in the stack's own empty states, wholly or in part"}}, "run_times": ["r²SCAN relaxation in our DFT code, 51 runs (272 to 274 atoms): 41 to 973 s each on 16 vCPUs (AMD EPYC, Intel Xeon).", "search of the defect's forms with the learned potential PET-MAD, 6 runs (272 to 274 atoms): 256 to 550 s each on 16 vCPUs (AMD EPYC).", "r²SCAN single point with a search for lower states in our DFT code, 9 runs (272 to 274 atoms): 124 to 476 s each on 16 vCPUs (AMD EPYC).", "r²SCAN rough single points on the proposed forms in our DFT code, 16 runs (272 to 274 atoms): 26 to 222 s each on 16 vCPUs (AMD EPYC, Intel Xeon).", "relaxations with a learned potential, and not DFT, 10 runs (272 to 274 atoms): 8 to 16 s each on one shared H100.", "HSE06 relaxation in our DFT code, 4 runs (272 to 274 atoms): 307 to 731 s each on 16 vCPUs (AMD EPYC, Intel Xeon).", "HSE06 single point with a search for lower states in our DFT code (273 atoms): 607 s on 32 vCPUs (AMD EPYC).", "HSE06 relaxation in our DFT code, 3 runs (272 to 274 atoms): 20 to 38 s each on one H100.", "HSE06 relaxation in our DFT code, 4 runs (272 to 273 atoms): 19 to 36 s each on one H200.", "HSE06 single point with a search for lower states in our DFT code, 4 runs (272 to 274 atoms): 39 to 61 s each on one H100.", "HISS single point with a search for lower states in our DFT code, 3 runs (272 to 273 atoms): 50 to 88 s each on one H200.", "HISS single point with a search for lower states in our DFT code (273 atoms): 625 s on 32 vCPUs (AMD EPYC).", "HISS single point with a search for lower states in our DFT code (272 atoms): 53 s on one H100.", "TASK single point with a search for lower states in our DFT code, 4 runs (272 to 273 atoms): 135 to 371 s each on 16 vCPUs (AMD EPYC, Intel Xeon).", "HSE06 single point with a search for lower states in our DFT code, 3 runs (273 to 274 atoms): 36 to 44 s each on one H200.", "HSE06 relaxation in our DFT code (274 atoms): 873 s on 32 vCPUs (AMD EPYC)."]}